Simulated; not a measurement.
{"molecule": "RuH2(CO)", "what": "The cross section and rate for the ionisation of carbonyldihydridoruthenium by electrons, with its polarisability, in the gas", "formula": "CH2ORu", "ligands": {"CO": "carbonyl"}, "about": "Each species is calculated as one molecule in vacuum, in its lowest form found. Molecules are chosen to fill series, and some have never been made.", "series": ["The ions of MH2(CO), in the gas", "The ions of Ru(CO)X2, in the gas", "The ions of RuHₙ(CO), in the gas", "The ions of RuH2(CO)ₙ, in the gas"], "method": {"structure": "The lowest form found of the neutral, a singlet, from starts that the learned potential OrbMol-v2 proposed. It was relaxed in ωB97X-D3(BJ), in PySCF.", "cross_section": "The binary-encounter-Bethe (BEB) model of Kim and Rudd (Phys. Rev. A 50, 3954), a formula with no fitted constant, on the binding and kinetic energies of Hartree–Fock orbitals from PySCF 2.15.1. Those are in def2-TZVP. The level with the largest share (83%) of the orbital that ωB97X-D3(BJ)'s ion lacks is moved to ωB97M-V's vertical ionisation energy, as is any that lies above that, and the others keep Hartree–Fock's energies, which are often too deep. The rates depend strongly on those levels, so they're rougher than the peak. It's the total over all the ions that a collision gives, but leaves out excitation followed by autoionisation. Orbitals of like energies are listed together. Atoms beyond Ne have that basis uncontracted, and SBKJC core potentials, after Huo and Kim (Chem. Phys. Lett. 319, 576). Ionisation from those cores is left out.", "on_G₀W₀'s_levels": "The same sum, on ωB97X-D3(BJ)'s orbitals in that basis, with their binding energies from PySCF's G₀W₀ (density-fitted, by analytic continuation), and with no level moved. Each estimates a band of the photoelectron spectrum, without spin–orbit coupling, though beyond about 20 eV a real band often breaks up into satellites. Levels that DFT puts deeper than 40 eV only keep DFT's energies, and are marked so. A level's make-up is Löwdin's, in the free atoms' orbitals.", "dipole_and_polarisability": "ωB97M-V without its VV10 term, in PySCF, with all electrons in x2c-TZVPPall and diffuse functions. The polarisability is the electronic part alone, from the dipole in small static fields."}, "checks_against_measurements": ["On 1 measured peak cross section of a transition metal's compound, BEB on Hartree–Fock's levels is off by 0.30 Å² (2.0%), but that is too few to judge. BEB on G₀W₀'s levels is off by 9.7%.", "The rates, and the cross sections away from the peak, aren't checked.", "On 23 measured first photoelectron bands of transition metals' compounds (mostly closed shells), G₀W₀ is off by a mean of 0.25 eV (2.6%) and at most 0.7 eV, which passes the limit of 5% that was set beforehand. Their deeper levels aren't checked.", "On 16 measured polarisabilities (of hydrides, halides, three metallocenes and OsO4), ωB97M-V is off by a mean of 0.31 Å³ (3.6%), which passes the limit of 6% that was set beforehand, as do its trends. It had no case like this one, so this counts as unchecked."], "vertical_ionisation_energy_eV": {"ωB97M-V": 8.52, "PBE0-D3(BJ)": 8.57, "r²SCAN-D4": 8.61, "B2GP-PLYP-D3(BJ)": 8.71, "CCSD(T)": 8.66}, "Hartree–Fock_orbitals_[binding_eV,kinetic_eV,electrons]": [[10.6, 65.1, 2, "moved to the ionisation energy"], [10.8, 63.5, 4], [11.6, 24.2, 2], [12.0, 35.8, 2], [16.8, 51.4, 4], [17.2, 55.5, 2], [21.3, 68.3, 2], [40.1, 76.9, 2], [59.6, 59.4, 6], [86.9, 37.0, 2], [309.2, 436.2, 2], [561.2, 794.4, 2]], "BEB_cross_section_Å²": {"10 eV": 0.176, "12 eV": 0.626, "15 eV": 1.93, "20 eV": 3.93, "30 eV": 6.78, "50 eV": 9.0, "70 eV": 9.54, "100 eV": 9.42, "200 eV": 7.73, "500 eV": 4.69, "1000 eV": 2.89}, "its_peak": {"eV": 78, "Å²": 9.58}, "BEB_rate_coefficient_for_Maxwellian_electrons_m³_per_s": {"kT = 2 eV": {"value": 3.6e-16, "with_the_methods'_highest_and_lowest_ionisation_energies": [3.4e-16, 3.6e-16]}, "kT = 3 eV": {"value": 2.6e-15, "with_the_methods'_highest_and_lowest_ionisation_energies": [2.5e-15, 2.6e-15]}, "kT = 5 eV": {"value": 1.5e-14, "with_the_methods'_highest_and_lowest_ionisation_energies": [1.5e-14, 1.5e-14]}, "kT = 10 eV": {"value": 7.1e-14, "with_the_methods'_highest_and_lowest_ionisation_energies": [7e-14, 7.1e-14]}}, "on_G₀W₀'s_levels": {"G₀W₀_levels_[binding_eV,kinetic_eV,electrons,make-up]": [[8.5, 63.9, 2, "99% Ru 4d"], [9.2, 62.6, 4, "82% Ru 4d"], [11.3, 26.0, 2, "58% H 1s"], [11.6, 40.1, 2, "53% Ru 4d, 43% H 1s"], [15.1, 53.8, 6, "50% O 2p, 28% C 2p"], [18.3, 67.4, 2, "42% O 2p, 25% C 2s"], [33.8, 78.0, 2, "57% O 2s"], [52.4, 59.8, 6, "98% Ru 4p", "DFT's"], [75.8, 37.3, 2, "95% Ru 4s", "DFT's"], [282.3, 435.4, 2, "99% C 1s", "DFT's"], [524.2, 793.7, 2, "100% O 1s", "DFT's"]], "BEB_cross_section_Å²": {"10 eV": 0.335, "12 eV": 1.1, "15 eV": 2.56, "20 eV": 4.99, "30 eV": 8.09, "50 eV": 10.4, "70 eV": 11.0, "100 eV": 10.8, "200 eV": 8.76, "500 eV": 5.27, "1000 eV": 3.23}, "its_peak": {"eV": 75, "Å²": 11.0}, "BEB_rate_coefficient_for_Maxwellian_electrons_m³_per_s": {"kT = 2 eV": 5.4e-16, "kT = 3 eV": 3.6e-15, "kT = 5 eV": 1.9e-14, "kT = 10 eV": 8.6e-14}, "agreement": "Its first level, at 8.48 eV, is within 1% of ωB97M-V's vertical ionisation energy. Its peak is 15% above that on Hartree–Fock's levels, and its rate at kT = 3 eV is 40% above theirs."}, "in_ωB97M-V": {"dipole_moment_D": 3.97, "mean_polarisability_Å³": 7.63}, "atoms_in_ωB97X-D3(BJ)_Å": "Ru 0.000 0.000 0.000; H 0.080 1.321 -0.801; H -0.106 0.831 1.300; C 1.752 0.195 0.200; O 2.881 0.373 0.342", "run_times": ["ωB97X-D3(BJ) relaxations of a neutral species, with its vibrations, and its single points in four functionals and with spin–orbit coupling, and its ions at that structure, its Hartree–Fock orbitals and its dipole in small fields, in PySCF (5 atoms): 470 s on 4 vCPUs (Intel Xeon).", "a repeat of a neutral's Hartree–Fock orbitals, in PySCF (5 atoms): 6 s on 16 vCPUs (AMD EPYC).", "ωB97X-D3(BJ) single points of a neutral and its cation, with the neutral's Hartree–Fock orbitals and G0W0 levels, in PySCF (5 atoms): 30 s on 4 vCPUs (Intel Xeon)."]}